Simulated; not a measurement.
{"formula": "Rb2CeAg2S4", "space_group": "C2/m", "property": "spin–orbit splittings at the band edges", "method": {"name": "r²SCAN with spin–orbit coupling", "program": "dft", "known_error": "In our tests on 11 semiconductors with no atom heavier than tellurium, r²SCAN's split-off energies were typically 5% under the measured ones (in Carrier and Wei, arXiv:cond-mat/0403409), while its gaps are usually too narrow, and its spin splittings have had only one test against measurement (Sakano et al., arXiv:1205.3005)."}, "notes": ["The bands, and so the gap, were made self-consistent with spin–orbit coupling, with no atom moved.", "The crystal has an inversion, which with time reversal keeps every level twofold, so no band's spins are split.", "Coordinates of k are in the reciprocal axes of the conventional cell.", "The remaining notes are on the crystal's structure and ground state.", "r²SCAN leaves the 4f electron of trivalent Ce at the Fermi level, which can make an insulator a metal. A partly filled 4f shell has several states in r²SCAN, and a calculation can end in one that is up to 0.1 eV per atom above the lowest.", "r²SCAN+rVV10 puts Cu's and Ag's filled d levels too high, so such a compound's gap is typically 0.6 to 1.1 eV too narrow, and can close."], "caution": "The crystal's structure or ground state is in some doubt; see the notes after the results.", "structure": {"cell": {"a": 14.985, "b": 4.14, "c": 7.806, "beta": 109.79}, "sites": [["Rb", "4i", 0.1352, 0, 0.5662], ["Ag", "4i", 0.3201, 0, 0.0173], ["Ce", "2a", 0, 0, 0], ["S", "4i", 0.1922, 0, 0.1869], ["S", "4i", 0.4887, 0, 0.231]], "relaxed_in": "r²SCAN+rVV10", "starting_structure": "a calculated one from the Alexandria database"}, "values": {"r²SCAN_gap_without_the_coupling_eV": 0.56, "r²SCAN_gap_with_the_coupling_eV": 0.42, "valence_top_at": "Γ", "conduction_bottom_at": "zone-boundary point k = (0.5, 0.5, 0)", "valence_spin_splitting_meV": 0, "valence_spin_splitting_coefficient_α_eV_Å": 0, "conduction_spin_splitting_meV": 0, "conduction_spin_splitting_coefficient_α_eV_Å": 0}, "ground_state": {"method": "r²SCAN+rVV10", "program": "dft", "energy_above_hull_meV_per_atom": 0, "magnetic_order": "none"}, "notes_on_the_results": {"notes": ["Without the coupling, neither edge is a threefold level that lies clear of the other bands, so no split-off energy is given.", "The remaining notes are on the crystal's structure and ground state.", "Its Ce comes out tetravalent, with no moment, which is doubtful in a compound without N, O, F or Cl: in our tests Ce was trivalent in all 30 such compounds that had a gap and a measured structure, though most of their formulas ask for that. So the real crystal, if it exists, may have moments on Ce, and then a narrower gap or none, whatever the method's usual error."]}, "run_times": {"this_property": ["r²SCAN single point, 2 runs (9 atoms): 8 s (48 k-points) and 25 s (200 k-points) on 4 vCPUs (Intel Xeon).", "r²SCAN single point with band energies (9 atoms, 108 k-points, bands at 179 k-points): 9 s on 16 vCPUs (Intel Xeon).", "r²SCAN single point with band energies (9 atoms, 108 k-points, bands at 27 k-points): 22 s on 4 vCPUs (Intel Xeon).", "r²SCAN+SOC single point with band energies (9 atoms, 80 k-points, with a search for the band edges over many further k-points): 19 s on 16 vCPUs (Intel Xeon).", "Together these used 11 vCPU-minutes."]}}